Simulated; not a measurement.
{"formula": "YNiGe3", "space_group": "Cmmm", "property": "relaxed structure and ground state", "method": {"name": "r²SCAN0", "program": "dft", "in_general": "The crystal is relaxed with density functional theory in a plane-wave PAW code, using r²SCAN0, a hybrid of r²SCAN with a quarter of exact exchange, with spin. DFT starts from a learned potential's guess (PET-MAD or PET-OMat) where that lies near the starting structure, and from the starting structure too where the guess goes far. A few collinear magnetic orders are tried wherever a moment survives, and the relaxation keeps the starting symmetry unless such an order lowers it. All this is at 0 K, for perfectly ordered crystals, without zero-point energy, spin–orbit coupling, a Hubbard U or long-range dispersion forces. Here r²SCAN relaxes each crystal first and searches its magnetic orders. r²SCAN0 then relaxes it again on a coarser k-mesh, and its energy is corrected to the usual mesh by the change that r²SCAN shows between the two. In HSE06, where we tested it, that leaves an error of about 2 meV per atom in an insulator, and up to 20 in a metal. Where both functionals give a crystal no moments and a gap of over 0.15 eV, and r²SCAN shows that the coarser mesh displaces its structure, that is corrected in the same way.", "caveats": ["Elemental Ni's magnetic order and energy are in doubt, since its d orbitals have several states. In our tests in HSE06, a ferromagnet of lower symmetry lay 0.05 eV per atom below the cubic one that was compared."]}, "notes": ["r²SCAN0 began from r²SCAN's result, and ran on a coarser k-mesh. Its energy is corrected to the usual mesh by the change that r²SCAN shows between the two, which in a metal leaves it uncertain by 5 to 20 meV per atom.", "Elemental Ni's magnetic order and energy are in doubt, since its d orbitals have several states. In our tests in HSE06, a ferromagnet of lower symmetry lay 0.05 eV per atom below the cubic one that was compared."], "structure": {"cell": {"a": 4.029, "b": 21.381, "c": 4.063}, "sites": [["Y", "4i", 0, 0.1679, 0], ["Ni", "4j", 0, 0.3904, 0.5], ["Ge", "4i", 0, 0.4429, 0], ["Ge", "4j", 0, 0.0569, 0.5], ["Ge", "4j", 0, 0.2839, 0.5]], "relaxed_in": "r²SCAN0", "starting_structure": "a calculated one from the Materials Project", "before_relaxation": {"space_group": "Cmmm", "cell": {"a": 4.066, "b": 21.508, "c": 4.088}, "sites": [["Y", "4i", 0, 0.1687, 0], ["Ni", "4j", 0, 0.39, 0.5], ["Ge", "4i", 0, 0.4427, 0], ["Ge", "4j", 0, 0.0573, 0.5], ["Ge", "4j", 0, 0.2839, 0.5]]}}, "values": {"volume_Å3_per_atom": 17.5, "density_g_per_cm3": 6.94, "formation_energy_eV_per_atom": -0.606, "band_gap_eV": 0.0, "magnetic_order": "none"}, "notes_on_the_results": {"notes": ["Relaxed YNiGe₃: space group Cmmm, 10 atoms in the primitive cell, 17.50 Å³ per atom, 6.94 g/cm³", "Neighbours: Y has 10 Ge at 3.04 to 3.21 Å and 4 Ni at 3.12 Å. Ni has 5 Ge (1 at 2.28, 2 at 2.31 and 2 at 2.32 Å) and 4 Y at 3.12 Å. Ge1 has 2 Ni at 2.32 Å, 1 Ge at 2.44 Å and 2 Y at 3.11 Å [4 more Ge at 2.86 Å]. Ge2 has 2 Ni at 2.31 Å, 1 Ge at 2.43 Å and 2 Y at 3.12 Å [4 more Ge at 2.86 Å]. Ge3 has 1 Ni at 2.28 Å, 2 Ge at 2.48 Å and 6 Y (4 at 3.04 and 2 at 3.21 Å).", "Formation energy: −0.606 eV per atom, from hcp Y (space group P6_3/mmc, antiferromagnetic in the lowest state that our search found in r²SCAN0, unlike the real metal), fcc Ni (space group Fm-3m, antiferromagnetic in the lowest state that our search found in r²SCAN0, unlike the real metal) and Ge (space group Fd-3m).", "Magnetism: no moments. No lower state with moments came from a search in r²SCAN, or from a start with high spins in r²SCAN0.", "r²SCAN had relaxed the crystal to 17.86 Å³ per atom.", "Band gap (r²SCAN0): none, so it is a metal."]}, "run_times": {"this_calculation": ["r²SCAN single point, 12 runs (10 atoms): from 6 s (72 k-points) to 27 s (243 k-points, spin-polarised, light settings) on 4 vCPUs (AMD EPYC), summing to 3.1 min.", "r²SCAN single point, 4 runs (20 atoms, spin-polarised, light settings): from 14 s (135 k-points) to 20 s (144 k-points) on 16 vCPUs (AMD EPYC), summing to 66 s.", "r²SCAN relaxation (10 atoms, 243 k-points, 5 steps): 10 s on 16 vCPUs (AMD EPYC).", "r²SCAN0 single point, 3 runs (10 atoms, 72 k-points): from 2.0 min to 8.8 min (spin-polarised) on 16 vCPUs (AMD EPYC), summing to 18 min.", "r²SCAN0 relaxation (10 atoms, 72 k-points, 6 steps): 5.7 min on 16 vCPUs (AMD EPYC).", "Together these used 6.9 vCPU-hours."]}}